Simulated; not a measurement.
{"material": "GaN with Ca on 8.33% of the cation sites and Sn on 8.33% of the cation sites, stress-free", "series": ["GaN with 4 Ca on cation sites and 4 X on cation sites, in a cell of 48 formula units, stress-free: the element X changes", "GaN with 4 X on cation sites and 4 Sn on cation sites, in a cell of 48 formula units, stress-free: the element X changes", "GaN with n Ca on cation sites and n Sn on cation sites, in a cell of 48 formula units, stress-free: the number n changes"], "method": "Plane-wave PAW DFT in our DFT code, with static nuclei, in a neutral periodic cell of 48 formula units, Ga40Ca4Sn4N48. Structures were searched with the learned potential PET-MAD, which also proposed the steps, and relaxed on r²SCAN+rVV10's forces at the k-point (¼, ¼, ¼). Values in r²SCAN, PBEsol and LDA are each relaxed again in that functional, on its own lattice, and HSE06's are single points on the r²SCAN+rVV10 structures. Energies, gaps and charges are taken on four k-points that include Γ, after a search for lower electronic states, which also tries spin in the main method, and in the others if the gap is narrow. A gap is between the last filled and the first empty level there, a defect's included. The smooth cutoff is centred at 570 eV, or 510 eV in HSE06. The cell's size and c/a are free, and it keeps its hexagonal or cubic shape. The cations are in one fixed quasi-random arrangement. Coordinations are Hoppe's effective ones, with their weighted bond lengths. The layered structure is the wurtzite's own cell, relaxed with each column's mean buckling held at zero, so it needn't be a minimum. Rock salt and zinc blende have a quasi-random arrangement of their own. Two cells' levels are lined up by the mean electrostatic potential at their N atoms. There is no vibrational, surface or interface energy.", "known_errors": ["The checks against measurements give mean differences, for r²SCAN+rVV10 unless another method is named. Our marks were set beforehand. A value's is in brackets, and changes between compositions or stresses have to be within 50% of their size, with 80% going the right way.", "The lattice constant a, against AlScN and GaScN films: 0.8% off on 13 values (mark 1%); the changes are 31% off; 9 of 9 go the right way. This met our marks.", "The ratio c/a, against AlScN, AlBN, GaScN and ZnMgO films: 0.9% off on 20 values (mark 1.5%); the changes are 33% off; 12 of 12 go the right way. This met our marks.", "The HSE06 gap, against AlScN, AlBN, AlYN and ZnMgO films: 12% off on 13 values (mark 10%); the changes are 39% off; 7 of 8 go the right way. This missed our marks.", "The dopant's share past which rock salt is lower than wurtzite, against where it first appears in films: 33% off on 4 values (mark 25%). This missed our marks. It's 49% against 35 to 40% in AlScN, 37% against 58% in ZnMgO, and 19% against 30% in AlCrN.", "Other dopants weren't checked, nor the effects of vacancies or strain.", "VASP's r²SCAN+rVV10 differs by 1% on 7 energies (of 339 meV per formula unit on average).", "In undoped crystals, on 33 energies (of 350 meV per formula unit on average), the differences from the RPA are 3% for r²SCAN+rVV10, 5% for r²SCAN, 9% for PBEsol, 6% for LDA and 4% for HSE06.", "A doped cell's stress-free phases are searched twice, the second time harder. So a lower form may remain.", "Another quasi-random arrangement of the dopants changed 36 energies between phases by 5% on average, and 27 meV per formula unit at most."], "doubts": ["Some of these results are doubtful; see the notes after them."], "energy_over_the_wurtzite_phase_meV_per_formula_unit": {"layered hexagonal (held flat)": {"r²SCAN+rVV10": 388.9, "r²SCAN": 397.1, "PBEsol": 367.7, "LDA": 378.9, "HSE06": 396.5, "methods_agree_on_the_sign": "yes"}, "rock salt": {"r²SCAN+rVV10": 657.3, "LDA": 636.0, "HSE06": 730.0, "methods_agree_on_the_sign": "yes among these, but there is no value in r²SCAN and PBEsol"}, "zinc blende": {"r²SCAN+rVV10": 15.4, "r²SCAN": 15.5, "PBEsol": 13.2, "LDA": 12.5, "HSE06": 18.9, "methods_agree_on_the_sign": "yes"}}, "lowest_of_these": {"r²SCAN+rVV10": "wurtzite", "r²SCAN": "wurtzite", "PBEsol": "wurtzite", "LDA": "wurtzite", "HSE06": "wurtzite"}, "changes": {"from": "GaN, stress-free", "the layered hexagonal (held flat) phase's energy over the wurtzite phase's, in meV per formula unit": {"r²SCAN+rVV10": -101.3, "r²SCAN": -98.3, "PBEsol": -100.4, "LDA": -108.1, "HSE06": -93.2, "methods_agree_on_the_sign": "yes"}, "the rock salt phase's energy over the wurtzite phase's, in meV per formula unit": {"r²SCAN+rVV10": -234.0, "LDA": -244.6, "HSE06": -225.1, "methods_agree_on_the_sign": "yes among these, but there is no value in r²SCAN and PBEsol"}, "the zinc blende phase's energy over the wurtzite phase's, in meV per formula unit": {"r²SCAN+rVV10": 1.7, "r²SCAN": 1.5, "PBEsol": 1.6, "LDA": 1.7, "HSE06": 0.0, "methods_agree_on_the_sign": "too close to tell"}, "the wurtzite phase's gap, in eV": {"r²SCAN+rVV10": -0.84, "r²SCAN": -0.83, "PBEsol": -0.77, "LDA": -0.85, "HSE06": -0.84, "methods_agree_on_the_sign": "yes"}, "the wurtzite phase's last filled and first empty levels, in eV": {"HSE06": [0.12, -0.73]}}, "phases": {"wurtzite": {"search": "PET-MAD relaxed 51 starts, of which 51 kept this phase, and r²SCAN+rVV10 refined 2.", "r²SCAN+rVV10": {"a_A": 3.252, "c_A": 5.258, "c_over_a": 1.617, "mean_u": 0.3793, "least_and_most_buckling_of_a_column_A": [0.37, 0.72], "volume_per_cation_site_A3": 24.08, "by_element": {"Ga": {"coordination": 3.9, "bond_A": 1.952, "bader_charge_e": 1.65}, "Ca": {"coordination": 4.0, "bond_A": 2.256, "bader_charge_e": 1.45}, "Sn": {"coordination": 4.0, "bond_A": 2.066, "bader_charge_e": 2.04}, "N": {"coordination": 3.8, "bond_A": 1.968, "bader_charge_e": -1.67}}}, "r²SCAN": {"a_A": 3.26, "c_A": 5.27}, "PBEsol": {"a_A": 3.257, "c_A": 5.267}, "LDA": {"a_A": 3.226, "c_A": 5.22}, "gap_eV": {"r²SCAN+rVV10": 1.53, "r²SCAN": 1.53, "PBEsol": 1.12, "LDA": 1.28, "HSE06": 2.42}}, "layered hexagonal (held flat)": {"r²SCAN+rVV10": {"a_A": 3.397, "c_A": 4.682, "c_over_a": 1.378, "mean_u": 0.5, "least_and_most_buckling_of_a_column_A": [0.0, 0.0], "volume_per_cation_site_A3": 23.39, "by_element": {"Ga": {"coordination": 3.6, "bond_A": 1.963, "bader_charge_e": 1.68}, "Ca": {"coordination": 4.7, "bond_A": 2.263, "bader_charge_e": 1.43}, "Sn": {"coordination": 4.6, "bond_A": 2.101, "bader_charge_e": 2.14}, "N": {"coordination": 3.6, "bond_A": 1.986, "bader_charge_e": -1.7}}}, "r²SCAN": {"a_A": 3.398, "c_A": 4.721}, "PBEsol": {"a_A": 3.404, "c_A": 4.687}, "LDA": {"a_A": 3.373, "c_A": 4.639}, "gap_eV": {"r²SCAN+rVV10": 1.27, "r²SCAN": 1.23, "PBEsol": 0.84, "LDA": 1.06, "HSE06": 2.05}, "last_filled_and_first_empty_levels'_shifts_from_the_wurtzite_phase_eV": {"HSE06": [0.41, 0.05]}}, "rock salt": {"search": "PET-MAD relaxed 67 starts, of which 33 kept this phase, and r²SCAN+rVV10 refined 3.", "r²SCAN+rVV10": {"a_A": 4.314, "volume_per_cation_site_A3": 20.07, "by_element": {"Ga": {"coordination": 5.6, "bond_A": 2.11, "bader_charge_e": 1.71}, "Sn": {"coordination": 5.9, "bond_A": 2.17, "bader_charge_e": 2.19}, "Ca": {"coordination": 5.9, "bond_A": 2.329, "bader_charge_e": 1.45}, "N": {"coordination": 5.5, "bond_A": 2.127, "bader_charge_e": -1.73}}}, "LDA": {"a_A": 4.285}, "gap_eV": {"r²SCAN+rVV10": 1.75, "LDA": 1.28, "HSE06": 2.45}, "last_filled_and_first_empty_levels'_shifts_from_the_wurtzite_phase_eV": {"HSE06": [0.03, 0.07]}}, "zinc blende": {"search": "PET-MAD relaxed 51 starts, of which 51 kept this phase, and r²SCAN+rVV10 refined 2.", "r²SCAN+rVV10": {"a_A": 4.585, "volume_per_cation_site_A3": 24.1, "by_element": {"Ga": {"coordination": 4.0, "bond_A": 1.954, "bader_charge_e": 1.64}, "Sn": {"coordination": 4.0, "bond_A": 2.058, "bader_charge_e": 1.99}, "Ca": {"coordination": 4.0, "bond_A": 2.251, "bader_charge_e": 1.45}, "N": {"coordination": 3.8, "bond_A": 1.969, "bader_charge_e": -1.65}}}, "r²SCAN": {"a_A": 4.596}, "PBEsol": {"a_A": 4.592}, "LDA": {"a_A": 4.55}, "gap_eV": {"r²SCAN+rVV10": 1.29, "r²SCAN": 1.29, "PBEsol": 0.89, "LDA": 1.07, "HSE06": 2.17}, "last_filled_and_first_empty_levels'_shifts_from_the_wurtzite_phase_eV": {"HSE06": [0.15, -0.1]}}}, "r²SCAN+rVV10_structure_of_the_wurtzite_phase": {"cell_A": [[9.757, 0.0, 0.0], [0.0, 11.266, 0.0], [0.0, 0.0, 10.516]], "fractional_positions": {"Ga": "0.9994 0.9992 0.9980; 0.1642 0.2466 0.9964; 0.0011 0.1630 0.2488; 0.1626 0.4080 0.2510; 0.9983 0.9993 0.5006; 0.1630 0.2498 0.5006; 0.9975 0.1662 0.7482; 0.1633 0.4106 0.7496; 0.0044 0.5009 0.9942; 0.1581 0.7547 0.0025; 0.9996 0.6697 0.2554; 0.1604 0.9232 0.2507; 0.9966 0.5017 0.5077; 0.1562 0.7563 0.5017; 0.9997 0.6674 0.7478; 0.1596 0.9185 0.7525; 0.3301 0.9968 0.9968; 0.4998 0.2533 0.0024; 0.3309 0.1703 0.2451; 0.5008 0.4068 0.2501; 0.5004 0.2450 0.4959; 0.3314 0.1583 0.7516; 0.3287 0.4926 0.0089; 0.5012 0.7499 0.9984; 0.5049 0.9267 0.2546; 0.5078 0.7552 0.5049; 0.4979 0.9160 0.7492; 0.8320 0.2529 0.9903; 0.6670 0.1612 0.2537; 0.6712 0.9974 0.5037; 0.8343 0.2455 0.5036; 0.6657 0.1655 0.7430; 0.8374 0.4185 0.7508; 0.6653 0.5008 0.9949; 0.8401 0.7495 0.9927; 0.8354 0.9229 0.2550; 0.6742 0.5009 0.5085; 0.8380 0.7531 0.5064; 0.6740 0.6712 0.7478; 0.8402 0.9151 0.7482", "Ca": "0.3337 0.0072 0.4971; 0.5071 0.4021 0.7534; 0.3309 0.6743 0.7685; 0.6661 0.0040 0.9864", "Sn": "0.3283 0.6692 0.2323; 0.3303 0.4978 0.4980; 0.8383 0.4124 0.2491; 0.6725 0.6726 0.2532", "N": "0.9974 0.0026 0.1858; 0.1612 0.2486 0.1834; 0.9986 0.1663 0.4363; 0.1507 0.4154 0.4355; 0.9985 0.0047 0.6864; 0.1639 0.2454 0.6885; 0.9971 0.1662 0.9363; 0.1660 0.4131 0.9394; 0.0081 0.5052 0.1851; 0.1515 0.7584 0.1896; 0.9957 0.6624 0.4393; 0.1454 0.9099 0.4295; 0.0017 0.4990 0.6920; 0.1458 0.7609 0.6822; 0.0037 0.6632 0.9368; 0.1630 0.9168 0.9428; 0.3325 0.0009 0.1914; 0.5043 0.2452 0.1898; 0.3292 0.1976 0.4232; 0.5137 0.4170 0.4385; 0.3270 0.9941 0.7096; 0.4952 0.2182 0.6728; 0.3335 0.1673 0.9423; 0.4961 0.4212 0.9672; 0.3308 0.4866 0.2020; 0.5054 0.7610 0.1871; 0.3331 0.6757 0.4369; 0.5217 0.9081 0.4339; 0.3170 0.4918 0.6861; 0.5202 0.7567 0.6834; 0.3278 0.6626 0.9937; 0.4775 0.9020 0.9321; 0.6712 0.0005 0.2017; 0.8334 0.2422 0.1826; 0.6704 0.1658 0.4395; 0.8352 0.4139 0.4448; 0.6722 0.9978 0.6944; 0.8338 0.2527 0.6879; 0.6635 0.1966 0.9235; 0.8364 0.4215 0.9418; 0.6631 0.4989 0.1874; 0.8430 0.7555 0.1848; 0.6728 0.6645 0.4464; 0.8353 0.9154 0.4419; 0.6884 0.5107 0.6871; 0.8379 0.7511 0.6894; 0.6685 0.6672 0.9411; 0.8555 0.9051 0.9296"}}, "notes_on_the_results": {"doubts": ["In r²SCAN, the rock salt phase distorted past our own limit of 0.40 Å rms. It ended 0.48 Å rms from that lattice's sites.", "In PBEsol, the rock salt phase distorted past our own limit of 0.40 Å rms. It ended 0.46 Å rms from that lattice's sites."]}, "run_times": ["one phase's search with PET-MAD, and its r²SCAN+rVV10 relaxations in our DFT code, 6 runs (96 atoms): 123 to 637 s each on 8 vCPUs (AMD EPYC, AMD EPYC 9755, Intel Xeon).", "one route's r²SCAN+rVV10 relaxations and elastic bands in our DFT code, with starts and steps from PET-MAD (96 atoms): 622 s on 8 vCPUs (AMD EPYC 9755).", "r²SCAN+rVV10 single points in our DFT code, with a search for lower electronic states and Bader charges (96 atoms): 706 s on 8 vCPUs (AMD EPYC 9755).", "the phases, bands and saddle relaxed again in r²SCAN, in our DFT code, with steps from PET-MAD (96 atoms): 717 s on 8 vCPUs (AMD EPYC 9755).", "r²SCAN single points in our DFT code, with a search for lower electronic states (96 atoms): 139 s on 8 vCPUs (AMD EPYC 9755).", "the phases, bands and saddle relaxed again in PBEsol, in our DFT code, with steps from PET-MAD (96 atoms): 722 s on 8 vCPUs (AMD EPYC 9755).", "PBEsol single points in our DFT code, with a search for lower electronic states (96 atoms): 128 s on 8 vCPUs (AMD EPYC 9755).", "the phases, bands and saddle relaxed again in LDA, in our DFT code, with steps from PET-MAD (96 atoms): 561 s on 8 vCPUs (AMD EPYC 9755).", "LDA single points in our DFT code, with a search for lower electronic states (96 atoms): 107 s on 8 vCPUs (AMD EPYC 9755).", "HSE06 single points in our DFT code, with a search for lower electronic states (96 atoms): 97 s on one H100."]}